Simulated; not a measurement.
{"formula": "KS2F9", "space_group": "P-1", "property": "electric field gradients and quadrupole couplings", "method": {"name": "r²SCAN+rVV10", "program": "dft", "known_error": "In our tests on 74 crystals, 83 quadrupole couplings of various elements lay typically 10% from the measured ones, and within 25% four times in five, though small ones can be far off."}, "notes": ["The gradients are for atoms at rest. Vzz is the tensor's principal value of largest size. A coupling is the size of eQVzz/h, for the isotope's tabulated quadrupole moment Q (Stone, IAEA, INDC(NDS)-0833, 2021). A site's number counts its element's sites in the structure's order.", "The remaining notes are on the crystal's structure and ground state.", "The gap of a halide in r²SCAN+rVV10 is typically 25 to 35% too narrow, by our tests."], "caution": "Some of these results are doubtful; see the notes after them.", "structure": {"cell": {"a": 4.531, "b": 8.598, "c": 9.248, "alpha": 107.42, "beta": 90.85, "gamma": 98.88}, "sites": [["K", "2i", 0.1774, 0.2942, 0.0276], ["S", "2i", 0.1008, 0.4039, 0.6897], ["S", "2i", 0.4045, 0.9508, 0.7163], ["F", "2i", 0.1036, 0.724, 0.4584], ["F", "2i", 0.0729, 0.4398, 0.3257], ["F", "2i", 0.1654, 0.6331, 0.2073], ["F", "2i", 0.1445, 0.9397, 0.8546], ["F", "2i", 0.2792, 0.5442, 0.8846], ["F", "2i", 0.2282, 0.2322, 0.7282], ["F", "2i", 0.3151, 0.0378, 0.3908], ["F", "2i", 0.3945, 0.919, 0.1473], ["F", "2i", 0.4947, 0.7897, 0.7367]], "relaxed_in": "r²SCAN+rVV10", "starting_structure": "a guess, made by putting other elements into another crystal's structure, and relaxing or resizing it with learned potentials"}, "values": {"sites": {"K": {"Vzz_1e21_V_per_m2": 0.89, "asymmetry": 0.97, "Vzz_axis": "at 76° to its shortest bond (to F)", "isotope": "39K", "quadrupole_coupling_size_MHz": 1.3, "highest_NQR_line_MHz": 0.747}, "S1": {"Vzz_1e21_V_per_m2": -14.9, "asymmetry": 0.07, "isotope": "33S", "quadrupole_coupling_size_MHz": 25.0, "highest_NQR_line_MHz": 12.5}, "S2": {"Vzz_1e21_V_per_m2": -18.8, "asymmetry": 0.36, "isotope": "33S", "quadrupole_coupling_size_MHz": 31.5, "highest_NQR_line_MHz": 16.1}, "F1": {"Vzz_1e21_V_per_m2": 23.2, "asymmetry": 0.02}, "F2": {"Vzz_1e21_V_per_m2": 20.5, "asymmetry": 0.09}, "F3": {"Vzz_1e21_V_per_m2": 28.0, "asymmetry": 0.01}, "F4": {"Vzz_1e21_V_per_m2": 17.5, "asymmetry": 0.18}, "F5": {"Vzz_1e21_V_per_m2": 13.9, "asymmetry": 0.08}, "F6": {"Vzz_1e21_V_per_m2": 18.8, "asymmetry": 0.13}, "F7": {"Vzz_1e21_V_per_m2": 20.7, "asymmetry": 0.15}, "F8": {"Vzz_1e21_V_per_m2": 26.3, "asymmetry": 0.22}, "F9": {"Vzz_1e21_V_per_m2": 26.0, "asymmetry": 0.26}}}, "ground_state": {"method": "r²SCAN+rVV10", "program": "dft", "energy_above_hull_meV_per_atom": 41, "magnetic_order": "none"}, "notes_on_the_results": {"notes": ["Where the asymmetry is near 1, Vzz's sign and axis say little."]}, "run_times": {"this_property": ["r²SCAN+rVV10 single point with electric field gradients (24 atoms, 112 k-points): 43 s on 16 vCPUs (Intel Xeon)."]}}